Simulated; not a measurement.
{"formula": "Sr2Au4GaSi3", "space_group": "P-4m2", "property": "surface energy and work function", "of": {"face": "(1 1 2)", "termination": "AuSi, with Sr2Au2GaSi at 0.64 Å beneath it as cut"}, "method": {"name": "r²SCAN on a slab", "program": "dft", "known_error": "In our r²SCAN tests, work functions were 0.2 eV too low on average and up to 0.7 (37 faces of 16 crystals), and five elements' mean surface energies within 21% of measurement; compounds' are untested."}, "notes": ["The surface stress is rough: in our test on one face of a metal, it went from 0.8 to 1.9 N/m with the mesh and the thickness.", "The cut breaks 10.6 Sr–Au (3.36 to 3.39 Å), 7.9 Au–Si (2.58 to 2.60 Å), 7.9 Sr–Si (3.35 to 3.43 Å), 2.6 Au–Au (3.11 Å), 2.6 Au–Ga (2.60 Å) and 2.6 Sr–Ga (3.43 Å) bonds per nm², besides 2.6 Ga–Si (3.11 Å) contacts, for the two new faces together.", "The slab is bare and stoichiometric. A learned potential (PET-OMat) chose its cut and starting positions, from which r²SCAN relaxed it. A reconstruction may have been missed, and no other thickness was tried.", "The values leave out spin–orbit coupling."], "values": {"surface_energy_J_per_m2": 0.8, "work_function_eV": 3.77, "tensile_surface_stress_averaged_over_directions_N_per_m": 0.8, "outer_atoms_move_out_from_slab_middle_A": {"Au": -0.39, "Si": -0.03}}, "structure": {"cell": {"a": 4.402, "c": 10.432}, "sites": [["Sr", "2g", 0, 0.5, 0.2477], ["Au", "1a", 0, 0, 0], ["Au", "1b", 0.5, 0.5, 0], ["Au", "2g", 0, 0.5, 0.6322], ["Ga", "1c", 0.5, 0.5, 0.5], ["Si", "1d", 0, 0, 0.5], ["Si", "2g", 0, 0.5, 0.8707]], "relaxed_in": "r²SCAN", "starting_structure": "a calculated one from the Alexandria database", "slab": {"atoms": 40, "thickness_A": 10.7, "surface_cell": {"a": 6.22, "b": 12.15, "gamma": 90.0}}}, "ground_state": {"method": "r²SCAN", "program": "dft", "energy_above_hull_meV_per_atom": 13, "magnetic_order": "none"}, "run_times": {"this_property": ["The learned potential PET-OMat, first guess at the structure, which DFT may not use (10 atoms): 10 s on 4 vCPUs (AMD EPYC).", "The learned potential PET-OMat, screening and relaxations of candidate slabs, 3 runs (at most 112 atoms): from 32 s (1 face) to 5.3 min (13 faces) on 16 vCPUs, summing to 6.4 min.", "r²SCAN relaxation in a fixed cell, 4 runs (cell with vacuum): from 29 s (10 atoms, 81 k-points, 5 steps) to 2.5 min (40 atoms, 18 k-points, 7 steps) on 16 vCPUs (Intel Xeon), summing to 5.8 min.", "r²SCAN single point, 7 runs: from 12 s (10 atoms, 1,183 k-points) to 2.0 min (30 atoms, 78 k-points, cell with vacuum) on 16 vCPUs, summing to 7.8 min.", "r²SCAN single point (10 atoms, 169 k-points, cell with vacuum): 73 s on 4 vCPUs (Intel Xeon).", "Together these used 5.4 vCPU-hours.", "These runs were for 4 cuts of its faces together."]}}